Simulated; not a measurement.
{"formula": "Y3CuAl3", "space_group": "C2/m", "property": "surface energy and work function", "of": {"face": "(0 0 1)", "terminations": ["Y, with Cu at 0.21 Å beneath it as cut", "Al, with Y at 0.15 Å beneath it as cut"]}, "method": {"name": "r²SCAN on a slab", "program": "dft", "known_error": "In our r²SCAN tests on four faces of Fe and Ni, work functions were 0.25 to 1.0 eV too low, and Fe's mean surface energy matched measurement; other magnets' are untested."}, "notes": ["The slab was started in the crystal's magnetic order, and no other was tried at the face.", "The surface stress is rough: in our test on one face of a metal, it went from 0.8 to 1.9 N/m with the mesh and the thickness.", "The cut breaks 12.6 Y–Al (3.05 to 3.11 Å), 12.6 Y–Y (3.75 to 3.78 Å), 8.4 Y–Cu (3.28 Å) and 4.2 Cu–Al (2.54 Å) bonds per nm², for the two new faces together.", "The slab's two sides differ, so its energy and stress are their means, and any pair of numbers is in the order of the terminations.", "The slab is bare and stoichiometric. A learned potential (PET-OMat) chose its cut and starting positions, from which r²SCAN relaxed it, with its middle held. A reconstruction may have been missed, and no other thickness was tried."], "caution": "The crystal's structure or ground state is in some doubt; see the notes after the results.", "values": {"mean_surface_energy_J_per_m2": 1.21, "work_function_eV": [3.18, 3.49], "mean_tensile_surface_stress_averaged_over_directions_N_per_m": 0.9, "outer_atoms_move_out_from_slab_middle_A": [{"Y": -0.11}, {"Al": -0.09}]}, "structure": {"cell": {"a": 10.815, "b": 4.388, "c": 14.365, "beta": 110.54}, "sites": [["Y", "4i", 0.0304, 0, 0.3826], ["Y", "4i", 0.1015, 0, 0.9204], ["Y", "4i", 0.2483, 0, 0.2287], ["Cu", "4i", 0.2511, 0, 0.6016], ["Al", "4i", 0.3558, 0, 0.4597], ["Al", "4i", 0.3906, 0, 0.923], ["Al", "4i", 0.453, 0, 0.7602]], "relaxed_in": "r²SCAN", "starting_structure": "a calculated one from the Alexandria database", "slab": {"atoms": 14, "thickness_A": 13.5, "surface_cell": {"a": 4.39, "b": 5.84, "gamma": 67.9}}}, "ground_state": {"method": "r²SCAN", "program": "dft", "energy_above_hull_meV_per_atom": 30, "magnetic_order": "ferromagnetic"}, "notes_on_the_results": {"notes": ["The remaining notes are on the crystal's structure and ground state.", "DFT often gives a metal weak moments that the real one lacks, so this one's may not be real."]}, "run_times": {"this_property": ["The learned potential PET-OMat, first guess at the structure, which DFT may not use (14 atoms): 9 s on 4 vCPUs (AMD EPYC).", "The learned potential PET-OMat, screening and relaxations of candidate slabs, 3 runs (at most 96 atoms): from 30 s (1 face) to 4.6 min (16 faces) on 16 vCPUs, summing to 5.6 min.", "r²SCAN relaxation in a fixed cell, 3 runs (spin-polarised, cell with vacuum): from 41 s (14 atoms, 81 k-points, 4 steps) to 8.1 min (70 atoms, 12 k-points, 5 steps) on 16 vCPUs, summing to 11 min.", "r²SCAN single point, 6 runs (spin-polarised): from 54 s (14 atoms, 169 k-points, cell with vacuum) to 5.2 min (70 atoms, 20 k-points, cell with vacuum) on 16 vCPUs (Intel Xeon), summing to 18 min.", "Together these used 9.3 vCPU-hours.", "These runs were for 3 cuts of its faces together."]}}